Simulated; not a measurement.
{"formula": "Na2Cu2TiSe4", "space_group": "C2/m", "property": "magnetic ground state among collinear orders", "method": {"name": "r²SCAN", "program": "dft", "known_error": "On metals with no moment on V to Ni or in an f shell in our tests, it told rightly whether a magnet has a net moment or is an antiferromagnet in 4 of 7, gave moments to 7 of 18 that have no magnetic order, and made weak magnets' moments several times too large. Its competing phases and elements may have used any of our builds. Put on one zero, their energies agreed within 0.13 meV per atom in nine of ten, but about one magnetic run in fifty ended in another state."}, "notes": ["The moments are spins alone, and a site's is that within a sphere whose radius is about 0.4 of its atom's shortest bond.", "The polarisation is averaged over about 0.1 eV."], "caution": "Some of these results are doubtful; see the notes after them.", "structure": {"cell": {"a": 14.107, "b": 3.771, "c": 7.279, "beta": 112.09}, "sites": [["Na", "4i", 0.1349, 0, 0.5662], ["Cu", "4i", 0.3163, 0, 0.015], ["Ti", "2a", 0, 0, 0], ["Se", "4i", 0.1991, 0, 0.2036], ["Se", "4i", 0.49, 0, 0.2418]], "relaxed_in": "r²SCAN", "starting_structure": "a calculated one, made by putting other elements into a structure from the Materials Project or the Crystallography Open Database and relaxing it with the learned potential PET-OMat"}, "values": {"magnetic_order": "ferromagnetic", "kind_of_order_is_decided_in_this_method": false, "net_moment_μB_per_formula_unit": 0.13, "magnetisation_T": 0.008, "site_moments_μB": {"Ti": 0.18}, "spin_polarisation_at_fermi_level_percent": 26, "list_of_orders": [{"order": "spins opposed in all of the Ti–Ti pairs at 7.28 Å and none at 7.30 Å", "energy_meV_per_magnetic_atom": -1.3}, {"order": "spins opposed in all of the Ti–Ti pairs at 7.28 Å and all at 7.30 Å", "energy_meV_per_magnetic_atom": -0.5}, {"order": "spins opposed in none of the Ti–Ti pairs at 7.28 Å and all at 7.30 Å", "energy_meV_per_magnetic_atom": -0.3}, {"order": "parallel spins", "energy_meV_per_magnetic_atom": 0}]}, "ground_state": {"method": "r²SCAN", "program": "dft", "energy_above_hull_meV_per_atom": 42}, "notes_on_the_results": {"notes": ["By their coarse meshes of k-points, the list's energies can be several meV off.", "The crystal lies 42 meV per atom above another structure of this formula, one from our own calculations in space group Pm.", "The magnetic order is undecided, since the lowest states are too close to rank with confidence. The values are for one of them. DFT often gives a metal weak moments that the real one lacks, so this one's may not be real.", "No state is clearly lower than this one, of those found from seven collinear starts. The list's distances and energies, per Ti, are from rougher runs with fewer k-points, on the structure relaxed from parallel spins. With the full k-points, and relaxed only where that promised a gain, the best other state lies 0.1 meV per Ti lower. That is so slight that parallel spins are shown by convention. The list leaves out the state without moments, which lies at +5.4."]}}